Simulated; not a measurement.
{"formula": "NaBrO4·H2O", "space_group": "C2/c", "property": "electric field gradients and quadrupole couplings", "method": {"name": "r²SCAN", "program": "dft", "known_error": "In our tests on 74 crystals, 83 quadrupole couplings of various elements lay typically 10% from the measured ones, and within 25% four times in five, though small ones can be far off."}, "notes": ["The gradients are for atoms at rest. Vzz is the tensor's principal value of largest size. A coupling is the size of eQVzz/h, for the isotope's tabulated quadrupole moment Q (Stone, IAEA, INDC(NDS)-0833, 2021). A site's number counts its element's sites in the structure's order.", "Our tests had no ²H. Where water or a CH₃, NH₃ or NH₄ group turns, a measured coupling is an average, and can be far smaller.", "The remaining notes are on the crystal's structure and ground state.", "The gap in r²SCAN is typically 20 to 30% too narrow, by our tests."], "caution": "Some of these results are doubtful; see the notes after them.", "values": {"sites": {"Na1": {"Vzz_1e21_V_per_m2": -0.78, "asymmetry": 0.29, "isotope": "23Na", "quadrupole_coupling_size_MHz": 1.97, "highest_NQR_line_MHz": 1.0}, "Na2": {"Vzz_1e21_V_per_m2": -0.6, "asymmetry": 0.39, "isotope": "23Na", "quadrupole_coupling_size_MHz": 1.52, "highest_NQR_line_MHz": 0.777}, "H1": {"Vzz_1e21_V_per_m2": 4.04, "asymmetry": 0.1, "isotope": "2H", "quadrupole_coupling_size_MHz": 0.279, "highest_NQR_line_MHz": 0.216}, "H2": {"Vzz_1e21_V_per_m2": 3.94, "asymmetry": 0.11, "isotope": "2H", "quadrupole_coupling_size_MHz": 0.272, "highest_NQR_line_MHz": 0.212}, "Br": {"Vzz_1e21_V_per_m2": -1.27, "asymmetry": 0.29, "Vzz_axis": "at 29° to its shortest bond (to O)", "isotope": "79Br", "quadrupole_coupling_size_MHz": 9.47, "highest_NQR_line_MHz": 4.8}, "O1": {"Vzz_1e21_V_per_m2": 22.4, "asymmetry": 0.01, "isotope": "17O", "quadrupole_coupling_size_MHz": 13.9, "highest_NQR_line_MHz": 4.17}, "O2": {"Vzz_1e21_V_per_m2": 22.4, "asymmetry": 0.05, "isotope": "17O", "quadrupole_coupling_size_MHz": 13.8, "highest_NQR_line_MHz": 4.15}, "O3": {"Vzz_1e21_V_per_m2": -14.5, "asymmetry": 0.81, "isotope": "17O", "quadrupole_coupling_size_MHz": 8.98, "highest_NQR_line_MHz": 2.45}, "O4": {"Vzz_1e21_V_per_m2": 22.3, "asymmetry": 0.06, "isotope": "17O", "quadrupole_coupling_size_MHz": 13.8, "highest_NQR_line_MHz": 4.14}, "O5": {"Vzz_1e21_V_per_m2": 22.5, "asymmetry": 0.04, "isotope": "17O", "quadrupole_coupling_size_MHz": 13.9, "highest_NQR_line_MHz": 4.18}}}, "structure": {"cell": {"a": 15.772, "b": 5.717, "c": 11.109, "beta": 111.29}, "sites": [["Na", "4c", 0.25, 0.25, 0], ["Na", "4e", 0, 0.573, 0.25], ["H", "8f", 0.1033, 0.5069, 0.5227], ["H", "8f", 0.1379, 0.339, 0.4414], ["Br", "8f", 0.1299, 0.0597, 0.2063], ["O", "8f", 0.0646, 0.1613, 0.6438], ["O", "8f", 0.0742, 0.3015, 0.1564], ["O", "8f", 0.1226, 0.5012, 0.4493], ["O", "8f", 0.1613, 0.0491, 0.363], ["O", "8f", 0.2182, 0.0514, 0.1651]], "relaxed_in": "r²SCAN", "starting_structure": "a measured one from the Crystallography Open Database"}, "ground_state": {"method": "r²SCAN", "program": "dft", "energy_above_hull_meV_per_atom": 186, "magnetic_order": "none"}, "notes_on_the_results": {"notes": ["By Löwdin's projections, Br's p orbital along the axis of Vzz holds 0.97 electrons, and the two across it 0.97 each on average. These counts move charge from anions to cations, so they compare only between sites with like neighbours, and to about 0.03 electron. In our tests an imbalance of under 0.2 electron followed the gradient poorly.", "Where the asymmetry is near 1, Vzz's sign and axis say little."]}, "run_times": {"this_property": ["r²SCAN single point with electric field gradients (36 atoms, 100 k-points): 16 s on 16 vCPUs (AMD EPYC).", "r²SCAN single point (36 atoms, 100 k-points): 18 s on 16 vCPUs (AMD EPYC).", "Together these used 9.1 vCPU-minutes."]}}